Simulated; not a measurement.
{"what": "Modifying a surface, as before an etch: NH₂ replaced by Cl, on GaN(10-10), with one NH₂ on each top Ga and one H on each top N", "coverage": "2 exchanges in the cell, which is 2.0 per nm², or 1/3 for each (1×1) cell of the unreconstructed face", "series": "The coverage changes, through 1, 2, 4 and 6 in the cell.", "method": "Plane-wave PAW DFT in our DFT code, with a smooth cutoff centred on 570 eV, a Γ-centred 2×2 mesh, a dipole correction, and Gaussian smearing of 0.02 eV, extrapolated to zero. Slabs and gases were relaxed in r²SCAN+rVV10. RPBE, rev-vdW-DF2 and HSE06 are single points on the r²SCAN+rVV10 structures and lattice, and of those only rev-vdW-DF2 has dispersion. The cell keeps the untreated lattice, so a modified layer can be strained. Energies have no zero-point, thermal or spin–orbit terms, and none is a barrier. Each slab's energy had a search for lower electronic states, spin-polarised ones included (a lighter one in HSE06). Each gas is the lowest of a few shapes, in each functional's own lowest spin, which needn't be the measured ground state.", "starting_surface": "Ga₄₈H₃₆N₆₀, over 98.6 Å². The slab was cut from the bulk crystal, with 4 bilayers and the same ending on its back. That and the lowest 2 bilayers are held. The best arrangements from annealing with the learned potential PET-MAD-S were at most 0.01 eV lower in DFT.", "search": "Basin hopping with short anneals, on the learned potentials PET-MAD-XS and PET-MAD-S (1.6), which have no spin, tried 5,356 structures, with the added atoms on the surface, in its bonds and beneath it. The lowest structures on like materials and with other added elements were also tried here, first on a learned potential. The surface's own atoms could move, but none was added or lost beyond the exchange, which fixes only the net composition. A structure didn't count if a molecule had come off (but for a hydride that hydrogen bonds hold), if two like added atoms had bonded, if one lay among the held atoms, or if it stood over 6 Å above the starting top. DFT calculated 16 of them and relaxed 11, with PET-MAD-S choosing the optimiser's steps. The lowest in this cell needn't be the real surface's form, nor one that it can reach.", "known_errors": "This surface's values haven't been checked against measurements. On elemental metals, r²SCAN+rVV10 overbound 14 measured adatoms by a mean 12% of their bonds (0.41 eV), and RPBE erred by 5%. Against nine measured enthalpies of reactions among main-group gases, the bare electronic energies were off by a mean 2% (0.16 eV) in r²SCAN+rVV10, 8% in RPBE, 5% in rev-vdW-DF2 and 2% in HSE06. Against four of tungsten's fluorides, which also lack spin–orbit coupling, r²SCAN+rVV10 overbound by a mean 7% (0.9 eV). Removal energies haven't been checked against measurements, and aren't etch rates. They can jump by several eV between coverages, with how well the hole heals. Of about 1,600 whose remaining atoms another calculation also reached, a fifth were over 10% lower with the rest in its lowest known form. RPBE's removal energies can be far below the others'. In one test each on Si, TiN and HfO₂, relaxing the slabs in RPBE at its own volume raised them by 1, 5 and 19% (up to 0.65 eV), which closed under a fifth of that difference. A second search, twice as hard and from another seed, ended over 0.05 eV a cell above or below the first in 3 of 78 plain overlayers, and in 33 of 76 rebuilt layers. Those 33 differed by a median 3% of the mean reaction energy (0.04 eV), and four by over 10%. On the same structures and one k-point, VASP differed from our DFT code by a mean 0.7% in both 173 reaction energies (0.01 eV) and 100 removal energies (0.03 eV).", "lowest_structure_in_r²SCAN+rVV10": "The added atoms lie on the surface, and break none of its back bonds.", "reaction_energies_eV (negative is downhill)": [{"reaction": "NH₂(surface) + HCl(g) → Cl(surface) + NH₃(g)", "mean_from_the_starting_surface": {"r²SCAN+rVV10": -1.15, "RPBE": -1.08, "rev-vdW-DF2": -1.1, "HSE06": -1.15}, "methods_on_its_sign": "they agree", "mean_from_1_to_2_in_the_cell": {"r²SCAN+rVV10": -1.15, "RPBE": -1.09, "rev-vdW-DF2": -1.1, "HSE06": -1.15}}, {"reaction": "NH₂(surface) + 1/2 Cl₂(g) → Cl(surface) + 1/2 N₂(g) + H₂(g)", "mean_from_the_starting_surface": {"r²SCAN+rVV10": -1.12, "RPBE": -1.19, "rev-vdW-DF2": -1.12, "HSE06": -1.02}, "methods_on_its_sign": "they agree"}], "the_modified_layer": {"about": "All in r²SCAN+rVV10, as means over each group. For the surface's own atoms, two numbers are the values before and after the modification. Bonds are judged by distance. A back bond joins two of the starting surface's atoms, other than H and terminal groups, and counts as broken once it's 25% longer or another atom has gone into it. ICOHP (more negative for a stronger covalent bond, and not a bond energy) and the bond order ICOBI come from our DFT code's own, still provisional projection, and compare only between bonds of the same elements. Bader's charges are left out where their basins are in doubt. Löwdin's depend on the projection, and show only trends.", "added_atoms": [{"atoms": "2 Cl, bonded to 1 Ga", "height_over_those_Å": 2.14, "Bader_charge_e": -0.66, "Löwdin_charge_e": -0.31, "Cl–Ga": {"length_Å": 2.218, "ICOHP_eV": -6.24, "ICOBI": 0.77}}], "lowest_and_highest_added_atom_over_the_starting_top_Å": [-0.41, -0.4], "mean_distance_to_the_nearest_like_added_atom_Å": {"Cl": 5.97}, "the_surface's_atoms": [{"atoms": "2 Ga, bonded to 1 Cl of the added atoms", "rise_Å": -0.07, "Bader_charge_e": [1.69, 1.67], "change_of_Löwdin_charge_e": -0.07, "back_bonds_an_atom": {"before": 3.0, "kept": 3.0}, "kept_back_bonds": {"to": "N", "length_Å": [1.954, 1.928], "ICOHP_eV": [-5.46, -5.73], "ICOBI": [0.643, 0.678]}}], "broken_back_bonds_in_the_cell": 0}, "levels_eV": {"about": "The edges are the highest filled and lowest empty levels on the mesh, from the vacuum over the top face. The whole slab's are often states of its untreated back, so the upper half's take only levels with a third or more of their weight above about the starting slab's middle, and can jump by 1 eV or more as a level crosses that share. They are a thin slab's, which may be surface states, and aren't the bulk's ionisation energy or electron affinity.", "edges": {"r²SCAN+rVV10": {"before": {"whole_slab": [-5.07, -2.49], "upper_half": [-5.35, -2.49]}, "after": {"whole_slab": [-5.9, -3.29], "upper_half": [-6.07, -3.29]}}, "HSE06": {"before": {"whole_slab": [-5.7, -2.14], "upper_half": [-5.94, -2.14]}, "after": {"whole_slab": [-6.54, -2.96], "upper_half": [-6.71, -2.96]}}}, "rise_of_the_vacuum_level_over_the_held_atoms'_potential": {"r²SCAN+rVV10": 0.83, "RPBE": 0.81, "rev-vdW-DF2": 0.8, "HSE06": 0.84}}, "other_structures": {"others_that_r²SCAN+rVV10_relaxed_to_within_0.01_to_0.2_eV_a_cell": 3, "some_with_other_sites_or_bonds (which needn't be the next lowest)": [{"r²SCAN+rVV10_energy_above_this_one_eV_a_cell": 1.49, "added_atoms": "2 Cl bonded to 1 Ga. Broken bonds of the surface's own: 2. New ones: 2."}]}, "structure": {"about": "Relaxed in r²SCAN+rVV10, in Cartesian Å, and without its 96 deepest atoms.", "cell": [[10.845, 0.0, 0.0], [-4.937, 9.095, 0.0], [0.0, 0.0, 34.0]], "added": ["Cl -1.97 7.13 15.66", "Cl 3.26 4.00 15.65"], "others": ["H 8.03 1.33 16.06", "H -0.27 2.64 15.99", "H 0.32 8.25 15.97", "H 5.40 5.07 15.86", "H 6.85 5.85 15.83", "H 1.32 2.68 15.73", "H 1.88 8.73 15.64", "H 9.55 0.99 15.60", "N 0.45 2.33 15.34", "N 8.57 0.87 15.34", "N 6.21 5.28 15.29", "N 1.03 8.33 15.26", "H 4.34 2.00 14.45", "H 4.61 8.07 14.44", "H -0.92 5.04 14.44", "H 1.50 0.50 14.43", "H 7.08 3.61 14.40", "H 1.82 6.63 14.40", "Ga 5.77 6.02 13.63", "Ga 0.54 9.04 13.61", "Ga 0.17 2.99 13.60", "Ga 8.24 1.49 13.60", "Ga 2.96 4.55 13.52", "Ga -2.30 7.58 13.52", "N 4.83 7.74 13.49", "N 4.51 1.67 13.49", "N -0.76 4.72 13.48", "N 7.30 3.20 13.48", "N 1.70 0.18 13.48", "N 2.04 6.24 13.46", "N 1.86 3.22 12.64", "N 4.66 4.74 12.64", "N -3.40 6.26 12.64", "N -0.60 7.78 12.63", "N 9.91 1.72 12.62", "N 7.13 0.21 12.62", "Ga 2.79 1.53 12.61", "Ga 5.58 3.03 12.61", "Ga 8.36 4.55 12.61", "Ga 10.82 0.02 12.61", "Ga 0.31 6.08 12.61", "Ga 3.11 7.60 12.61"]}, "run_times": ["r²SCAN+rVV10 relaxation of the starting surface in our DFT code, with other functionals' single points (144 atoms): 1,325 s on 16 vCPUs (Intel Xeon).", "r²SCAN+rVV10 relaxations of a gas in our DFT code, with other functionals' single points, 5 runs (2 to 4 atoms): 29 to 291 s each on 8 vCPUs (AMD EPYC).", "r²SCAN+rVV10 relaxations with the treatment undone, in our DFT code (144 atoms): 695 s on 16 vCPUs (AMD EPYC).", "HSE06 single points in our DFT code, from r²SCAN+rVV10's states, 2 runs (140 to 144 atoms): 49 to 50 s each on one H100.", "basin hopping on the learned potentials PET-MAD-XS and PET-MAD-S (1.6), 2 runs (140 atoms): 2,211 to 2,745 s each on 16 vCPUs (AMD EPYC).", "r²SCAN+rVV10 relaxations of a coverage's candidates in our DFT code, with other functionals' single points (140 atoms): 2,181 s on 16 vCPUs (Intel Xeon).", "relaxations with a learned potential, and not DFT, 3 runs (140 atoms): 1 s each on one shared H100.", "a look for atoms to remove, on the learned potential PET-MAD-S (1.6): 2 s on 16 vCPUs (AMD EPYC)."]}